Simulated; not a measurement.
{"formula": "C12H8Cl2N2", "space_group": "P2_1/c", "property": "spin–orbit splittings at the band edges", "method": {"name": "r²SCAN with spin–orbit coupling", "program": "dft", "known_error": "In our tests on 11 semiconductors with no atom heavier than tellurium, r²SCAN's split-off energies were typically 5% under the measured ones (in Carrier and Wei, arXiv:cond-mat/0403409), while its gaps are usually too narrow, and its spin splittings have had only one test against measurement (Sakano et al., arXiv:1205.3005)."}, "notes": ["The bands, and so the gap, were made self-consistent with spin–orbit coupling, with no atom moved.", "The crystal has an inversion, which with time reversal keeps every level twofold, so no band's spins are split.", "Coordinates of k are in the reciprocal axes of the conventional cell.", "The remaining notes are on the crystal's structure and ground state.", "In a crystal of molecules, the gap in r²SCAN+rVV10 was typically 35 to 45% narrower than by G₀W₀ in our tests."], "structure": {"cell": {"a": 9.725, "b": 4.637, "c": 11.246, "beta": 90.89}, "sites": [["C", "4e", 0.114, 0.1435, 0.3604], ["C", "4e", 0.1287, 0.2368, 0.4785], ["C", "4e", 0.2024, 0.5623, 0.8161], ["C", "4e", 0.2324, 0.1184, 0.5508], ["C", "4e", 0.3066, 0.6725, 0.8893], ["C", "4e", 0.3222, 0.5858, 0.0068], ["H", "4e", 0.0338, 0.2331, 0.3037], ["H", "4e", 0.1917, 0.6346, 0.7247], ["H", "4e", 0.2426, 0.19, 0.6422], ["H", "4e", 0.4034, 0.6757, 0.0623], ["N", "4e", 0.0458, 0.0546, 0.0332], ["Cl", "4e", 0.419, 0.5758, 0.3312]], "relaxed_in": "r²SCAN+rVV10", "starting_structure": "a measured one from the Crystallography Open Database"}, "values": {"r²SCAN_gap_without_the_coupling_eV": 2.21, "r²SCAN_gap_with_the_coupling_eV": 2.21, "valence_top_at": "near k = (0.33, 0, 0)", "conduction_bottom_at": "zone-boundary point k = (0.5, 0.5, 0)", "valence_spin_splitting_meV": 0, "valence_spin_splitting_coefficient_α_eV_Å": 0, "conduction_spin_splitting_meV": 0, "conduction_spin_splitting_coefficient_α_eV_Å": 0}, "ground_state": {"method": "r²SCAN+rVV10", "program": "dft", "energy_above_hull_meV_per_atom": 385, "magnetic_order": "none"}, "notes_on_the_results": {"notes": ["Without the coupling, neither edge is a threefold level that lies clear of the other bands, so no split-off energy is given."]}, "run_times": {"this_property": ["r²SCAN single point (48 atoms, 20 k-points): 15 s on 4 vCPUs (Intel Xeon).", "r²SCAN single point (48 atoms, 84 k-points): 21 s on 16 vCPUs (Intel Xeon).", "r²SCAN single point with band energies, 3 runs (48 atoms, 20 k-points): from 9 s (bands at 15 k-points) to 53 s (bands at 72 k-points) on 16 vCPUs (Intel Xeon), summing to 1.9 min.", "r²SCAN+SOC single point with band energies (48 atoms, 20 k-points, with a search for the band edges over many further k-points): 22 s on 16 vCPUs (Intel Xeon).", "Together these used 42 vCPU-minutes."]}}